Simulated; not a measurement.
{"formula": "K2NiPd3F12", "space_group": "P1", "property": "band gap", "method": {"name": "HSE06, without phonons or spin–orbit coupling", "program": "dft", "known_error": "In our tests on 44 magnetic insulators of 3d metals, HSE06 missed the measured gap, mostly an edge of absorption, by 0.7 eV on average, and was usually too wide."}, "notes": ["The least direct gap is taken within one spin.", "HSE06's band edges were sought on its k-mesh, at points where the ground state's bands lie at or near their edges, and where its own levels pointed to a narrower gap. So a place that symmetry doesn't fix is usually taken from those bands, and is only rough.", "Coordinates of k are in the reciprocal axes of the conventional cell.", "The remaining notes are on the crystal's structure and ground state.", "r²SCAN+U can choose the wrong magnetic order, or give one to a crystal that really has none."], "structure": {"cell": {"a": 7.344, "b": 7.419, "c": 7.452, "alpha": 86.43, "beta": 60.62, "gamma": 61.1}, "sites": [["K", "1a", 0, 0, 0], ["K", "1a", 0.4574, 0.3357, 0.6618], ["Ni", "1a", 0.8701, 0.5316, 0.1922], ["Pd", "1a", 0.3701, 0.5319, 0.1923], ["Pd", "1a", 0.3736, 0.0292, 0.1902], ["Pd", "1a", 0.8703, 0.5302, 0.6895], ["F", "1a", 0.1195, 0.6119, 0.0882], ["F", "1a", 0.1281, 0.5994, 0.5296], ["F", "1a", 0.1316, 0.2263, 0.1164], ["F", "1a", 0.1429, 0.2151, 0.506], ["F", "1a", 0.2094, 0.8695, 0.262], ["F", "1a", 0.5337, 0.1928, 0.1108], ["F", "1a", 0.6006, 0.8459, 0.8747], ["F", "1a", 0.6214, 0.4521, 0.8533], ["F", "1a", 0.6262, 0.835, 0.252], ["F", "1a", 0.6437, 0.4277, 0.2734], ["F", "1a", 0.7519, 0.5966, 0.4971], ["F", "1a", 0.9865, 0.4545, 0.8852]], "relaxed_in": "r²SCAN+U (U = 2.4 eV on Ni)", "starting_structure": "a calculated one from the Alexandria database"}, "values": {"band_gap_eV": 2.3, "gap_type": "between opposite spins", "valence_top_at": "zone-boundary point k = (0.5, 0, 0)", "conduction_bottom_at": "zone-boundary point k = (0.5, 0, 0.5)", "least_direct_gap_eV": 2.42, "least_direct_gap_at": "near k = (0.33, 0.52, 0.32)", "sizes_of_the_largest_moments_within_atomic_spheres_μB": {"Ni": 1.74, "Pd": 1.44}}, "ground_state": {"method": "r²SCAN+U", "program": "dft", "energy_above_hull_meV_per_atom": 59, "band_gap_eV": 0.63, "magnetic_order": "ferrimagnetic"}, "notes_on_the_results": {"notes": ["The valence top is in the spin of the negative moments, and the conduction bottom in the other.", "The remaining notes are on the crystal's structure and ground state.", "The crystal's structure is within 0.1 Å of space group C2.", "The crystal's relaxation began in space group R-3m with 18 atoms in the primitive cell, and didn't keep that symmetry.", "Against the structure on which the magnetic orders were first compared, the lowest one's relaxation shifts atoms by up to 1.02 Å."]}, "run_times": {"this_property": ["HSE06 single point with band energies (18 atoms, 3×3×3 k-mesh, bands at 8 k-points, spin-polarised): 1.8 min on 16 vCPUs (Intel Xeon)."]}}